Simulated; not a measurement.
{"material": "amorphous Ga₀.₆Ge₀.₄O₁.₂₄N₀.₃₁ on GaN", "family": "amorphous insulators on GaN and silicon carbide", "design": {"channel": "GaN", "host": "Ga", "guest": "Ge", "share": 0.4, "nitrogen": 0.2}, "what": "one cell of amorphous Ga₀.₆Ge₀.₄O₁.₂₄N₀.₃₁", "formula": "Ga29Ge19N15O59", "method": "Quenched from the melt with the learned potential PET-MAD, which also gave the vibrations, and relaxed with its cell in r²SCAN (our DFT code). The gap with vibrations is from one snapshot, so its difference from the gap at rest is noisy. A gap is at Γ. It passes over one filled level for every 20 anions, and up to as many empty ones that are spread over fewer than ten atoms. The optical permittivity is from r²SCAN in VASP.", "check_against_measurements": {"summary": "Barriers for holes were compared with 18 photoemission values from three groups, mostly of simple oxides on GaN. A change of insulator within one group's values was 0.63 eV off, against 1.03 eV for predicting no change, but among the metal oxides alone it was hardly better than predicting no change. Barriers for electrons failed the same check (1.6 eV off, no better than no change), and oxynitrides, the interface's own dipole and the other properties are unchecked.", "properties": {"barrier for holes": {"bar": "missed, with an error in a change of 0.63 eV, where 0.5 was allowed and predicting no change gives 1.03", "least_change_taken_as_resolved": "0.65 eV"}}, "failed": {"barrier for electrons": "an error in a change of 1.63 eV, against a bar of 0.50 and 1.60 for predicting no change"}}, "known_limit": "Against 12 measured cases on GaN and SiC, ten of this method's conduction edges were within about 0.8 eV, as often high as low. MgO's was about 3 eV too low, and that of an oxide of Al and Ti 1.5 eV too high. So a change in the barrier for electrons between insulators was no better than predicting none.", "caveats": ["By our own rule, a cell is partly crystallised if its cations' strongest Bragg peak is over half a perfect crystal's. Glassy ones have 0.15 to 0.4 of it, and some lie between.", "The hybrid's gaps of these glasses can miss those of real films by about 2 eV either way. Silica's is 9.9 eV against a measured 8.9 (Afanas'ev and Stesmans, 2000), and MgO's barriers on GaN are 2.3 eV for holes and 0.1 for electrons, against a measured 1.2 and 2.8 (Supardan and colleagues, 2019)."], "quench_ps": 14.7, "partly_crystallised": false, "density_g_cm3": 4.519, "optical_permittivity_zz": 3.434, "gap_ev": {"r2scan": 2.332, "hse06": 3.342, "dielectric_dependent_pbe0": 4.458, "dielectric_dependent_pbe0_with_vibrations": 4.288}, "cations": {"Ga": {"anions_around": 4.207, "median_bond_angstrom": 1.88}, "Ge": {"anions_around": 4.105, "median_bond_angstrom": 1.81}}, "largest_force_left_ev_angstrom": 0.03, "structure_from_learned_potential": {"lattice_angstrom": [[11.903, 0.0, 0.0], [0.0, 11.903, 0.0], [0.0, 0.0, 11.903]], "sites_fractional": [["Ga", 0.5356, 0.3253, 0.5524], ["Ga", 0.8215, 0.6667, 0.9859], ["O", 0.1938, 0.016, 0.1426], ["Ga", 0.6814, 0.8702, 0.6619], ["N", 0.0214, 0.0503, 0.3151], ["O", 0.96, 0.2493, 0.8525], ["O", 0.9249, 0.3087, 0.2928], ["Ge", 0.7685, 0.3295, 0.6994], ["Ge", 0.0319, 0.7821, 0.0856], ["O", 0.2188, 0.4111, 0.3646], ["Ga", 0.2002, 0.7936, 0.8389], ["O", 0.9827, 0.1422, 0.0952], ["Ga", 0.8798, 0.2969, 0.4531], ["N", 0.5274, 0.7851, 0.9632], ["N", 0.3378, 0.1699, 0.3258], ["N", 0.8348, 0.8237, 0.6444], ["Ga", 0.5018, 0.773, 0.1998], ["Ge", 0.2698, 0.0395, 0.9728], ["N", 0.7889, 0.0104, 0.2012], ["Ge", 0.8889, 0.1194, 0.803], ["O", 0.906, 0.6776, 0.4588], ["O", 0.7597, 0.1821, 0.7601], ["O", 0.1588, 0.2934, 0.9829], ["O", 0.6871, 0.3212, 0.5779], ["Ge", 0.243, 0.8767, 0.2048], ["Ge", 0.0757, 0.3649, 0.3218], ["O", 0.1361, 0.0804, 0.932], ["O", 0.1336, 0.2554, 0.6935], ["Ga", 0.9204, 0.5135, 0.5691], ["O", 0.9496, 0.0806, 0.6776], ["O", 0.6692, 0.7227, 0.763], ["Ga", 0.388, 0.1117, 0.4647], ["Ga", 0.0036, 0.2722, 0.0055], ["O", 0.7587, 0.8111, 0.0269], ["O", 0.9367, 0.8858, 0.1261], ["Ga", 0.0568, 0.9783, 0.6386], ["O", 0.86, 0.4589, 0.4388], ["O", 0.6001, 0.0154, 0.3628], ["Ga", 0.6057, 0.3007, 0.1492], ["Ge", 0.7748, 0.8447, 0.1789], ["O", 0.1462, 0.0594, 0.5372], ["O", 0.2983, 0.241, 0.5219], ["O", 0.6568, 0.0236, 0.6056], ["Ga", 0.6281, 0.0857, 0.7436], ["O", 0.0721, 0.5252, 0.5803], ["Ga", 0.5873, 0.6664, 0.8856], ["O", 0.4335, 0.3993, 0.4427], ["Ge", 0.3233, 0.3105, 0.3833], ["O", 0.6211, 0.8743, 0.1838], ["O", 0.3611, 0.3302, 0.1584], ["N", 0.0858, 0.4633, 0.8097], ["N", 0.1841, 0.4928, 0.0653], ["O", 0.6193, 0.0418, 0.0211], ["Ga", 0.6328, 0.9007, 0.9542], ["O", 0.4053, 0.9746, 0.5168], ["Ga", 0.5594, 0.6852, 0.46], ["O", 0.3233, 0.4, 0.8863], ["O", 0.657, 0.9447, 0.8039], ["O", 0.0326, 0.879, 0.5161], ["Ga", 0.0428, 0.9644, 0.8918], ["Ga", 0.0353, 0.5148, 0.1159], ["Ga", 0.1479, 0.2147, 0.5497], ["O", 0.6954, 0.5763, 0.9724], ["Ga", 0.518, 0.9077, 0.4428], ["O", 0.8031, 0.7206, 0.2459], ["Ge", 0.187, 0.4341, 0.921], ["Ga", 0.6642, 0.1088, 0.4737], ["O", 0.2391, 0.9062, 0.3466], ["O", 0.814, 0.5706, 0.6587], ["O", 0.0478, 0.291, 0.4543], ["O", 0.6619, 0.5924, 0.3857], ["N", 0.9351, 0.4023, 0.0614], ["O", 0.5274, 0.1844, 0.5004], ["O", 0.7537, 0.2669, 0.1474], ["N", 0.378, 0.1243, 0.0296], ["O", 0.4449, 0.636, 0.5397], ["N", 0.9074, 0.3507, 0.6386], ["O", 0.6071, 0.8139, 0.5355], ["O", 0.0818, 0.8253, 0.9553], ["O", 0.7374, 0.4028, 0.8174], ["Ge", 0.1439, 0.5619, 0.7006], ["Ga", 0.387, 0.1734, 0.1781], ["N", 0.3687, 0.8305, 0.1353], ["Ge", 0.024, 0.3372, 0.7386], ["Ge", 0.868, 0.0457, 0.3405], ["Ge", 0.3781, 0.8026, 0.9803], ["O", 0.7782, 0.5024, 0.2226], ["O", 0.1409, 0.7011, 0.7312], ["Ge", 0.6272, 0.5367, 0.2496], ["Ge", 0.8492, 0.37, 0.1805], ["O", 0.0326, 0.4997, 0.2711], ["O", 0.5215, 0.1658, 0.8078], ["O", 0.2877, 0.5195, 0.6757], ["O", 0.9595, 0.6516, 0.0734], ["O", 0.4717, 0.4143, 0.6565], ["O", 0.5448, 0.1665, 0.1927], ["O", 0.5733, 0.3135, 0.9971], ["O", 0.5207, 0.529, 0.8573], ["O", 0.4913, 0.7811, 0.3546], ["Ga", 0.8772, 0.0282, 0.067], ["Ga", 0.8304, 0.5972, 0.3503], ["O", 0.8354, 0.912, 0.405], ["N", 0.8065, 0.1562, 0.427], ["Ge", 0.2241, 0.3513, 0.1189], ["N", 0.8929, 0.0158, 0.9109], ["Ga", 0.4007, 0.4701, 0.7815], ["O", 0.3011, 0.6937, 0.9126], ["Ga", 0.6324, 0.4353, 0.9187], ["Ga", 0.1164, 0.9674, 0.4112], ["Ge", 0.8938, 0.8177, 0.5045], ["Ga", 0.3847, 0.5035, 0.5519], ["N", 0.1331, 0.2674, 0.2113], ["N", 0.303, 0.9117, 0.9031], ["O", 0.1086, 0.9143, 0.7625], ["O", 0.5698, 0.4051, 0.2519], ["O", 0.8907, 0.6912, 0.8535], ["Ga", 0.627, 0.0346, 0.1986], ["Ge", 0.0907, 0.1197, 0.2003], ["O", 0.5515, 0.6297, 0.1711], ["Ge", 0.8148, 0.696, 0.7297], ["Ga", 0.5171, 0.1557, 0.959], ["O", 0.137, 0.7728, 0.1845]]}, "structure_after_r2scan": {"lattice_angstrom": [[12.063, 0.098, -0.087], [0.098, 11.624, 0.08], [-0.087, 0.08, 11.942]], "sites_fractional": [["Ga", 0.534, 0.332, 0.5527], ["Ga", 0.8182, 0.6629, 0.9849], ["O", 0.1937, 0.0145, 0.1462], ["Ga", 0.685, 0.8724, 0.6639], ["N", 0.0191, 0.0447, 0.3147], ["O", 0.9622, 0.2511, 0.8483], ["O", 0.9259, 0.3016, 0.2892], ["Ge", 0.7701, 0.3448, 0.6967], ["Ge", 0.0308, 0.7828, 0.0832], ["O", 0.2113, 0.4151, 0.3619], ["Ga", 0.1996, 0.7987, 0.8411], ["O", 0.9806, 0.1418, 0.0961], ["Ga", 0.8837, 0.2927, 0.4522], ["N", 0.5237, 0.787, 0.9568], ["N", 0.3407, 0.1731, 0.3258], ["N", 0.8362, 0.8196, 0.6456], ["Ga", 0.5022, 0.7675, 0.207], ["Ge", 0.2658, 0.0447, 0.9799], ["N", 0.7869, 0.0084, 0.1998], ["Ge", 0.8855, 0.123, 0.798], ["O", 0.9078, 0.6711, 0.4599], ["O", 0.7584, 0.1897, 0.755], ["O", 0.161, 0.2976, 0.9845], ["O", 0.6822, 0.3396, 0.5803], ["Ge", 0.2431, 0.8702, 0.2069], ["Ge", 0.0713, 0.3643, 0.321], ["O", 0.132, 0.0882, 0.9405], ["O", 0.1339, 0.2537, 0.6919], ["Ga", 0.9207, 0.5186, 0.5628], ["O", 0.9447, 0.0806, 0.6743], ["O", 0.6709, 0.7229, 0.7636], ["Ga", 0.3933, 0.1144, 0.4644], ["Ga", 0.0085, 0.269, 0.0003], ["O", 0.7566, 0.8113, 0.0255], ["O", 0.9354, 0.887, 0.1233], ["Ga", 0.0536, 0.9776, 0.6384], ["O", 0.8647, 0.4548, 0.4348], ["O", 0.6019, 0.0134, 0.3632], ["Ga", 0.6101, 0.2978, 0.1484], ["Ge", 0.775, 0.8418, 0.1766], ["O", 0.1444, 0.0552, 0.5366], ["O", 0.298, 0.242, 0.5203], ["O", 0.6578, 0.0282, 0.6075], ["Ga", 0.6293, 0.0926, 0.7446], ["O", 0.0707, 0.5293, 0.5794], ["Ga", 0.5853, 0.6664, 0.882], ["O", 0.4267, 0.4082, 0.4408], ["Ge", 0.3201, 0.3158, 0.3822], ["O", 0.6223, 0.8673, 0.1879], ["O", 0.3578, 0.3399, 0.1618], ["N", 0.0884, 0.4655, 0.8058], ["N", 0.1775, 0.4999, 0.0677], ["O", 0.6152, 0.0413, 0.0229], ["Ga", 0.6301, 0.901, 0.9524], ["O", 0.4107, 0.9731, 0.5167], ["Ga", 0.573, 0.6783, 0.4658], ["O", 0.3212, 0.4124, 0.8922], ["O", 0.6618, 0.9481, 0.8055], ["O", 0.0308, 0.8738, 0.5192], ["Ga", 0.0424, 0.9714, 0.8942], ["Ga", 0.0296, 0.5149, 0.1145], ["Ga", 0.1517, 0.2132, 0.5493], ["O", 0.6916, 0.5752, 0.9737], ["Ga", 0.5217, 0.9045, 0.4441], ["O", 0.8144, 0.7166, 0.2429], ["Ge", 0.1851, 0.4425, 0.923], ["Ga", 0.6652, 0.1094, 0.4718], ["O", 0.2359, 0.8962, 0.3491], ["O", 0.8095, 0.5641, 0.6534], ["O", 0.0479, 0.2889, 0.4538], ["O", 0.6726, 0.5902, 0.3841], ["N", 0.9362, 0.3993, 0.058], ["O", 0.5309, 0.1899, 0.497], ["O", 0.7557, 0.2594, 0.1373], ["N", 0.375, 0.1302, 0.032], ["O", 0.4739, 0.6227, 0.5581], ["N", 0.9079, 0.3512, 0.636], ["O", 0.6167, 0.8129, 0.5355], ["O", 0.0793, 0.8258, 0.9536], ["O", 0.7428, 0.4066, 0.8219], ["Ge", 0.1419, 0.5682, 0.6989], ["Ga", 0.389, 0.1798, 0.1799], ["N", 0.3694, 0.8248, 0.1396], ["Ge", 0.0254, 0.3385, 0.7354], ["Ge", 0.8672, 0.043, 0.3381], ["Ge", 0.3775, 0.8009, 0.9835], ["O", 0.7795, 0.4961, 0.2171], ["O", 0.1359, 0.7095, 0.7328], ["Ge", 0.6334, 0.5308, 0.2529], ["Ge", 0.8508, 0.3621, 0.1736], ["O", 0.0204, 0.5035, 0.2706], ["O", 0.5209, 0.1692, 0.8095], ["O", 0.2868, 0.5344, 0.6744], ["O", 0.9562, 0.6531, 0.0709], ["O", 0.4515, 0.3981, 0.6594], ["O", 0.5442, 0.1652, 0.1928], ["O", 0.5706, 0.314, 0.998], ["O", 0.523, 0.5273, 0.8473], ["O", 0.4929, 0.773, 0.3611], ["Ga", 0.8729, 0.0312, 0.0652], ["Ga", 0.8441, 0.59, 0.3407], ["O", 0.8354, 0.9076, 0.4043], ["N", 0.8052, 0.1552, 0.4247], ["Ge", 0.221, 0.3548, 0.1216], ["N", 0.8925, 0.0203, 0.9099], ["Ga", 0.397, 0.4726, 0.7818], ["O", 0.301, 0.6926, 0.9126], ["Ga", 0.633, 0.433, 0.917], ["Ga", 0.115, 0.9604, 0.4131], ["Ge", 0.8935, 0.8135, 0.5072], ["Ga", 0.3823, 0.5078, 0.5554], ["N", 0.1326, 0.2668, 0.2126], ["N", 0.2983, 0.9148, 0.9112], ["O", 0.1125, 0.9267, 0.7667], ["O", 0.5793, 0.3955, 0.2594], ["O", 0.8881, 0.6777, 0.8537], ["Ga", 0.6265, 0.0306, 0.1996], ["Ge", 0.0877, 0.1174, 0.2016], ["O", 0.5549, 0.6243, 0.1722], ["Ge", 0.8127, 0.6888, 0.73], ["Ga", 0.5117, 0.1568, 0.9599], ["O", 0.137, 0.7689, 0.1808]]}, "run_times": ["r²SCAN and HSE06 on the channel's crystal in our DFT code (4 atoms): 11 s on 16 vCPUs (Intel Xeon).", "melt, quench and vibrations of the glass with PET-MAD, 6 runs (122 atoms): 2,228 to 2,553 s each on 4 vCPUs (AMD EPYC).", "r²SCAN relaxation of the glass in our DFT code, 6 runs (122 atoms): 348 to 610 s each on 16 vCPUs (Intel Xeon).", "levels of the glass in our DFT code, once with HSE06 and twice with dielectric-dependent PBE0, 6 runs (122 atoms): 679 to 1,600 s each on 16 vCPUs (Intel Xeon).", "melt and quench of the insulator on the channel with PET-MAD, 10 runs (304 atoms): 1,216 to 1,947 s each on 16 vCPUs (AMD EPYC).", "r²SCAN relaxation of the stack in our DFT code, 10 runs (394 atoms): 496 to 2,121 s each on 16 vCPUs (Intel Xeon)."]}